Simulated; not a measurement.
{"formula": "Ba2Zn3F10", "space_group": "C2/m", "property": "orbital make-up of the electronic states", "method": {"name": "r²SCAN, with Löwdin's projections of the states", "program": "our DFT code", "known_error": "In our tests on 61 crystals, our DFT code and VASP agreed within 0.05 eV on a centre and 1 point on a share nine times in ten, but another choice of orbitals often changes a share by 10 to 60% of itself, and typically moves a centre by 0.1 eV, or by 0.3 for an early metal's d and 0.7 for a metal's p."}, "notes": ["Our DFT code projects the states on free atoms' orbitals, made orthogonal by Löwdin's method, and our own script averages over energy, so counts and shares are approximate.", "A shell's centre is the mean energy of the middle 80% of its filled states, over all its element's atoms, and its marks are the means around their 10% and 90% points. Its count includes its share of the bonds, so a formally empty shell has one too.", "What a shell has below the lowest energy that is counted, as in the 2s bands of N, O and F, is left out, so its count can be short.", "In our tests against measurement (in arXiv:1505.05245 and arXiv:2007.11150), r²SCAN put the d states of Zn and Cd 1.6 to 3.2 eV too high.", "Energies are from the valence-band top, and states are counted down to −12 eV, or −17 for Ba 5p and Zn 3d. A shell may have gaps between its marks, so its centre is a mean and needn't be a level. Weight in a distant band can pull a mark far out, and the centre too.", "The shares of the highest filled and the lowest empty state are means over any states that are degenerate with them. Those within 0.3 eV can differ, since a flatter band nearby can outweigh that state.", "The empty d shell of Ba is projected on for the shares, and not for the counts.", "The d shell of Ba is wide enough to take in part of the neighbours' states, so its weight in the filled states can be too high.", "These states are calculated without spin–orbit coupling, which would split Ba 5p.", "The remaining notes are on the crystal's structure and ground state.", "The gap of a halide in r²SCAN is typically 25 to 35% too narrow, by our tests."], "caution": "Some of these results are doubtful; see the notes after them.", "structure": {"cell": {"a": 18.675, "b": 5.997, "c": 7.841, "beta": 111.48}, "sites": [["Ba", "4i", 0.1151, 0, 0.7206], ["Ba", "4i", 0.2197, 0, 0.314], ["Zn", "4g", 0, 0.2426, 0], ["Zn", "4i", 0.3238, 0, 0.9789], ["Zn", "4i", 0.4258, 0, 0.5468], ["F", "4e", 0.25, 0.25, 0], ["F", "4h", 0, 0.2754, 0.5], ["F", "4i", 0.0153, 0, 0.1868], ["F", "4i", 0.2628, 0, 0.7145], ["F", "4i", 0.3653, 0, 0.253], ["F", "4i", 0.4802, 0, 0.8188], ["F", "8j", 0.1123, 0.2365, 0.0314], ["F", "8j", 0.1495, 0.2597, 0.4751]], "relaxed_in": "r²SCAN", "starting_structure": "a calculated one from the Materials Project"}, "values": {"filled_shells": {"Ba 5p": {"electrons_per_atom": 6.0, "centre_eV": -9.59, "lower_mark_eV": -9.7, "upper_mark_eV": -8.6}, "Zn 3d": {"electrons_per_atom": 10.0, "centre_eV": -2.99, "lower_mark_eV": -4.6, "upper_mark_eV": -0.8}, "F 2p": {"electrons_per_atom": 5.8, "centre_eV": -2.52, "lower_mark_eV": -4.6, "upper_mark_eV": -0.9}}, "shares_within_0.3_eV_of_the_valence_band_top_percent": {"F 2p": 60, "Zn 3d": 39, "the rest": 1}, "shares_within_0.3_eV_of_the_conduction_band_bottom_percent": {"F 2p": 6, "Ba 5d": 1, "the rest": 93}, "shares_of_the_highest_filled_state_percent": {"F 2p": 60, "Zn 3d": 39, "the rest": 1}, "shares_of_the_lowest_empty_state_percent": {"F 2p": 5, "Ba 5d": 1, "the rest": 94}}, "ground_state": {"method": "r²SCAN", "program": "our DFT code", "energy_above_hull_meV_per_atom": 0, "magnetic_order": "none"}, "notes_on_the_results": {"notes": ["The highest energy at which Ba 5p holds most of the states is −9.38 eV, and the next band begins 3.65 eV above that.", "The rest of the states lies in shells that aren't named, such as most elements' outer s, or in no orbital, as between the atoms. At the conduction-band bottom it is so large that the named shells are a poor description. Most metals' empty p shells aren't projected on, so their neighbours' counts and shares take in part of that weight."]}, "run_times": {"this_property": ["Our DFT code, r²SCAN single point with density of states, 2 runs (30 atoms, 100 k-points, 800-point k-mesh for the density of states): 79 s to 1.8 min each on 16 vCPUs (AMD EPYC).", "Of these, the runs added for the analysis of the shells (methods run: r²SCAN) used 21 vCPU-minutes.", "Of these, the runs added for the analysis of the band edges (methods run: r²SCAN) used 29 vCPU-minutes.", "A calculation may also rest on runs that weren't added for it."]}}